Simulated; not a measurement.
{"formula": "La5In4Ge", "space_group": "P4/mmm", "property": "Bader charges", "method": {"name": "r²SCAN, with Bader's analysis of the density", "program": "our DFT code", "known_error": "In our tests on over 100 crystals, our DFT code's and VASP's mean charges of an element differed by 0.01 e in the median, and by about 0.3 e at most, in perchlorates, where our DFT code's match a calculation with all the electrons."}, "notes": ["Sites are numbered by element in the order of the structure's list, and are given only where an element's atoms differ by 0.05 e or more.", "A Bader charge is not an oxidation state: in a salt it's usually smaller, and in an alloy it also counts how the atoms share the space.", "Our own script averages the atoms' charges, and gives any maximum of the density on a bond between two like atoms of a non-metal or metalloid to those atoms.", "Electrons between the atoms, as in an electride, count as an atom's unless the density has a maximum there."], "values": {"mean_charges_e": {"La": 1.21, "In": -1.13, "Ge": -1.5}, "charges_of_unlike_sites_e": {"In1": -1.19, "In2": -1.08}, "mean_basin_volumes_Å3": {"La": 25.7, "In": 35.3, "Ge": 29.7}}, "structure": {"cell": {"a": 3.982, "c": 18.873}, "sites": [["La", "1a", 0, 0, 0], ["La", "2g", 0, 0, 0.2074], ["La", "2g", 0, 0, 0.4178], ["In", "2h", 0.5, 0.5, 0.1034], ["In", "2h", 0.5, 0.5, 0.3099], ["Ge", "1d", 0.5, 0.5, 0.5]], "relaxed_in": "r²SCAN", "starting_structure": "a calculated one from the Alexandria database"}, "ground_state": {"method": "r²SCAN", "program": "our DFT code", "energy_above_hull_meV_per_atom": 61, "magnetic_order": "none"}, "run_times": {"this_property": ["Our DFT code, r²SCAN single point with Bader charges (10 atoms, 324 k-points): 35 s on 4 vCPUs (AMD EPYC)."]}}